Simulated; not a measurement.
{"formula": "KCuZrTeSe2", "space_group": "Cmcm", "property": "a calculation that gave no result", "of": {"calculation": "an absorption spectrum with spin–orbit coupling", "settings": {"gap": "HSE06", "wavelength": 589, "thickness": 500}}, "method": {"name": "an absorption spectrum with spin–orbit coupling, for the crystal as relaxed in r²SCAN+rVV10", "program": "dft"}, "notes": ["The remaining notes are on the crystal's structure and ground state.", "The ground state's two gaps alone don't show whether spin–orbit coupling has inverted the bands.", "r²SCAN+rVV10 puts Cu's and Ag's filled d levels too high, so such a compound's gap is typically 0.6 to 1.1 eV too narrow, and can close."], "structure": {"cell": {"a": 3.939, "b": 15.165, "c": 10.554}, "sites": [["K", "4c", 0, 0.2296, 0.25], ["Cu", "4c", 0, 0.5266, 0.25], ["Zr", "4a", 0, 0, 0], ["Te", "4c", 0, 0.9162, 0.25], ["Se", "8f", 0, 0.3842, 0.5616]], "relaxed_in": "r²SCAN+rVV10", "starting_structure": "a calculated one from the Open Quantum Materials Database"}, "ground_state": {"method": "r²SCAN+rVV10", "program": "dft", "energy_above_hull_meV_per_atom": 17, "magnetic_order": "none"}, "notes_on_the_results": {"notes": ["With spin–orbit coupling r²SCAN's bands have no gap, against 0.06 eV without it, and a metal's spectrum with the coupling hasn't been set up here."]}, "run_times": {"this_calculation": ["r²SCAN single point (12 atoms, 48 k-points): 16 s on 4 vCPUs (Intel Xeon).", "r²SCAN single point (12 atoms, 375 k-points): 18 s on 16 vCPUs (Intel Xeon).", "r²SCAN single point with band energies (12 atoms, 144 k-points, bands at 160 k-points): 26 s on 16 vCPUs (Intel Xeon).", "r²SCAN single point with band energies (12 atoms, 144 k-points, bands at 4 k-points): 33 s on 4 vCPUs (Intel Xeon).", "r²SCAN+SOC single point with band energies (12 atoms, 120 k-points, with a search for the band edges over many further k-points): 81 s on 16 vCPUs (Intel Xeon).", "Together these used 37 vCPU-minutes."]}}